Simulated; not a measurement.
{"formula": "La2Pt3CuP4", "space_group": "P-4m2", "property": "electric field gradients and quadrupole couplings", "method": {"name": "r²SCAN", "program": "dft", "known_error": "In our tests on 74 crystals, 83 quadrupole couplings of various elements lay typically 10% from the measured ones, and within 25% four times in five, though small ones can be far off."}, "notes": ["The gradients are for atoms at rest. Vzz is the tensor's principal value of largest size. A coupling is the size of eQVzz/h, for the isotope's tabulated quadrupole moment Q (Stone, IAEA, INDC(NDS)-0833, 2021). A site's number counts its element's sites in the structure's order.", "Spin–orbit coupling is left out, which can move the gradients at and beside Pt. In our tests it moved some heavy elements' by next to nothing, and Bi's in Bi₂Se₃ by over half."], "caution": "Some of these results are doubtful; see the notes after them.", "values": {"sites": {"La": {"Vzz_1e21_V_per_m2": 2.79, "asymmetry": 0.49, "isotope": "139La", "quadrupole_coupling_size_MHz": 13.9, "highest_NQR_line_MHz": 2.9}, "Pt1": {"Vzz_1e21_V_per_m2": null}, "Pt2": {"Vzz_1e21_V_per_m2": null}, "Cu": {"Vzz_1e21_V_per_m2": 0.48, "asymmetry": 0.0, "Vzz_axis": "along c", "isotope": "63Cu", "quadrupole_coupling_size_MHz": 2.54, "highest_NQR_line_MHz": 1.27}, "P1": {"Vzz_1e21_V_per_m2": -3.22, "asymmetry": 0.0}, "P2": {"Vzz_1e21_V_per_m2": -3.06, "asymmetry": 0.0}, "P3": {"Vzz_1e21_V_per_m2": -1.62, "asymmetry": 0.74}}}, "structure": {"cell": {"a": 4.33, "c": 9.491}, "sites": [["La", "2g", 0, 0.5, 0.2507], ["Pt", "1a", 0, 0, 0], ["Pt", "2g", 0, 0.5, 0.612], ["Cu", "1b", 0.5, 0.5, 0], ["P", "1c", 0.5, 0.5, 0.5], ["P", "1d", 0, 0, 0.5], ["P", "2g", 0, 0.5, 0.8711]], "relaxed_in": "r²SCAN", "starting_structure": "a calculated one from the Alexandria database"}, "ground_state": {"method": "r²SCAN", "program": "dft", "energy_above_hull_meV_per_atom": 82, "magnetic_order": "none"}, "notes_on_the_results": {"notes": ["In 10²¹ V/m², Vzz comes out as −2.77 (asymmetry 0.00) at Pt1 and +5.07 (asymmetry 0.53) at Pt2. That isn't given as a value, since it's what is left of large parts that cancel, on which our codes have disagreed.", "By Löwdin's projections, Cu's d orbitals hold 9.72 electrons, and dxy + dx²−y² − (dxz + dyz)/2 − dz² is +0.02, with z along the axis of Vzz. These counts move charge from anions to cations, so they compare only between sites with like neighbours, and to about 0.03 electron. A positive imbalance makes Vzz more positive, but uneven p orbitals, which aren't counted, often outweigh it.", "At La, P1, P2 and P3, a coarser mesh of k-points may change the gradient by up to a quarter, or by 0.04 × 10²¹ V/m² where it is small."]}, "run_times": {"this_property": ["r²SCAN single point with electric field gradients, 2 runs (10 atoms): 15 s (1,152 k-points) and 28 s (2,250 k-points) on 16 vCPUs (AMD EPYC).", "r²SCAN single point (10 atoms, 486 k-points): 40 s on 4 vCPUs (AMD EPYC).", "Together these used 14 vCPU-minutes."]}}